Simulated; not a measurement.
{"formula": "Sr3Sb2Te2S4", "space_group": "R-3m", "property": "effective masses", "method": {"name": "r²SCAN+rVV10 without spin–orbit coupling or phonons, as the bare bands' conductivity masses, averaged over each edge's carriers at 300 K", "program": "The DFT code and BoltzTraP2 26.3.1", "known_error": "In our tests against HSE06 with spin–orbit coupling, r²SCAN's mean masses were 8% off for the electrons of 12 semiconductors and 13% off for the holes of nine, which were mostly too light."}, "notes": ["A carrier's mass is the harmonic mean over directions.", "The distance to the next band is the least at one k-point, among the states within 0.1 eV of the edge.", "A density-of-states mass gives the effective density of states at 300 K, and can lie under the conductivity mass where a band isn't parabolic.", "Spin–orbit coupling on its heavy atoms can change the masses markedly.", "The remaining notes are on the crystal's structure and ground state.", "Without spin–orbit coupling, a narrow gap in r²SCAN+rVV10 of a compound of Sb, Te, Hg or Tl can be too wide as well as too narrow.", "With spin–orbit coupling a gap in r²SCAN+rVV10 is usually too narrow, so it needn't be nearer the real one than the gap without."], "values": {"electron_mass_mₑ": 0.26, "electron_masses_by_direction_mₑ": {"in the ab plane": 0.18, "along c": 4.5}, "electron_density_of_states_mass_mₑ": 0.35, "effective_density_of_conduction_states_at_300_K_per_cm3": 5.2e+18, "conduction_bottom_at": "Γ", "distance_to_the_next_conduction_band_eV": 0.28, "hole_mass_mₑ": 2.1, "hole_masses_by_direction_mₑ": {"in the ab plane": 1.7, "along c": 5.1}, "hole_density_of_states_mass_mₑ": 1.7, "effective_density_of_valence_states_at_300_K_per_cm3": 5.7e+19, "valence_top_at": "Γ", "distance_to_the_next_valence_band_eV": 0.38}, "structure": {"cell": {"a": 4.218, "c": 61.342}, "sites": [["Sr", "3a", 0, 0, 0], ["Sr", "6c", 0, 0, 0.2763], ["Sb", "6c", 0, 0, 0.4463], ["Te", "6c", 0, 0, 0.1925], ["S", "6c", 0, 0, 0.0849], ["S", "6c", 0, 0, 0.3618]], "relaxed_in": "r²SCAN+rVV10", "starting_structure": "a calculated one, made by putting other elements into a structure from the Materials Project or the Crystallography Open Database and relaxing it with the learned potential PET-OMat"}, "ground_state": {"method": "r²SCAN+rVV10", "program": "dft", "energy_above_hull_meV_per_atom": 35, "magnetic_order": "none"}, "run_times": {"this_property": ["r²SCAN+rVV10 single point with band energies (11 atoms, 49 k-points, bands at 28 k-points): 15 s on 4 vCPUs (AMD EPYC).", "r²SCAN+rVV10 single point with band energies, 5 runs (11 atoms, 49 k-points): from 8 s (bands at 48 k-points) to 16 s (bands at 320 k-points) on 16 vCPUs (AMD EPYC), summing to 57 s.", "BoltzTraP2, band interpolation and Boltzmann transport (11 atoms, 4 bands, 179 irreducible k-points): 9 s on 4 vCPUs (AMD EPYC).", "Together these used 17 vCPU-minutes."]}}